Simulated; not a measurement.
{"formula": "MgSc6S8", "space_group": "Fm-3m", "property": "optical response and colour of a metal", "method": {"name": "r²SCAN", "program": "dft", "known_error": "In our tests on 21 metals, its reflectance near 633 nm missed the measured one by 4 percentage points in the median, but by 19 to 28 in copper, TiN and AuAl₂, and in an earlier test by 38 in VN."}, "notes": ["The spectrum is that of independent particles, without local fields or spin–orbit coupling. The free electrons' damping isn't calculated, but taken as 0.1 eV. The transitions between bands are smeared by 0.1 eV, and their lifetimes, which would smooth peaks and dips, are left out.", "A reflectance is a flat surface's at normal incidence, and the colour is that of its mirror reflection in daylight. They and ε are means over polarisations. The film is free-standing and has that mean ε, and the sunlight is AM1.5G. The sphere is far smaller than the wavelength, and a value for a range is a mean over photon energy. The dip is the lowest clear local minimum from 390 to 750 nm, and its place is only rough.", "The lowest plasmon is taken as the first energy at which ε₁ rises through zero with an ε₂ under 2, or under 5 if that zero is sharp. The strongest peak of energy loss can lie far higher."], "structure": {"cell": {"a": 10.389}, "sites": [["Mg", "4a", 0, 0, 0], ["Sc", "24d", 0, 0.25, 0.25], ["S", "8c", 0.25, 0.25, 0.25], ["S", "24e", 0.2476, 0, 0]], "relaxed_in": "r²SCAN", "starting_structure": "a calculated one from the Alexandria database"}, "values": {"unscreened_plasma_energy_of_free_electrons_eV": 4.6, "lowest_plasmon_eV": 2.04, "interband_onset_eV": null, "width_of_clear_window_above_plasmon_eV": 1.21, "reflectance_percent": {"450 nm": 12, "550 nm": 2, "633 nm": 32, "650 nm": 39}, "permittivity_at_633_nm": {"ε1": -0.64, "ε2": 1.3}, "dip_in_reflectance": {"wavelength_nm": 560, "reflectance_percent": 2}, "interband_ε2": {"0.5 eV": 1.3, "0.75 eV": 0.82, "1 eV": 1.9, "1.25 eV": 4.6, "1.5 eV": 3.1, "2 eV": 0.89, "3 eV": 0.19, "5 eV": 7.3}, "plasmonic_quality_−ε1/ε2_at_633_nm": 0.5, "colour_CIELAB": {"L*": 33, "a*": 46, "b*": -13, "C*": 48}, "sunlight_absorbed_by_an_opaque_piece_percent": 53, "daylight_through_a_10_nm_film_percent": 92, "absorption_of_a_small_sphere_in_water_um2_per_um3": {"400 to 700 nm": 11, "700 to 1350 nm": 30}, "mean_interband_ε2_from_800_to_2500_nm": 2.4}, "ground_state": {"method": "r²SCAN", "program": "dft", "energy_above_hull_meV_per_atom": 15, "magnetic_order": "none"}, "notes_on_the_results": {"notes": ["With the transitions between bands, the lowest plasmon lies at 2.04 eV, where the mean ε₁ rises through zero and ε₂, with the free electrons' part, is 1.0.", "Up to 8 eV, the mean ε₂ of the transitions between bands has local peaks of 4.7 at 1.3 eV and 8.0 at 4.8 eV. It is already over 1 at 0.3 eV, the lowest energy that is looked at, so no onset is given. But it falls under 1 higher up. Counting only energies below 5 eV, it stays there longest from 1.97 eV, and that stretch ends at 3.25 eV. It stays under 1 from the plasmon up to 3.25 eV, which is a clear window of 1.21 eV.", "Between 0.5 and 5 eV, a small sphere of it in water absorbs with its most prominent peak at 1.69 eV, where its cross-section for each volume is 71 μm² per μm³ and ε is −2.9 + 2.4i. The sphere's plasmon needs ε₁ near −3.5 and a small ε₂."]}, "run_times": {"this_property": ["r²SCAN single point with independent-particle optics (15 atoms, 6×6×6 k-mesh, 175 bands, k·p interpolation between the k-points): 58 s on 4 vCPUs (AMD EPYC)."]}}